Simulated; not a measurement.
{"formula": "Sr4MgRh3O12", "space_group": "Im-3m", "property": "optical response and colour of a metal", "method": {"name": "r²SCAN", "program": "dft", "known_error": "In our tests on 21 metals, its reflectance near 633 nm missed the measured one by 4 percentage points in the median, but by 19 to 28 in copper, TiN and AuAl₂, and in an earlier test by 38 in VN."}, "notes": ["The spectrum is that of independent particles, without local fields or spin–orbit coupling. The free electrons' damping isn't calculated, but taken as 0.1 eV. The transitions between bands are smeared by 0.1 eV, and their lifetimes, which would smooth peaks and dips, are left out.", "A reflectance is a flat surface's at normal incidence, and the colour is that of its mirror reflection in daylight. They and ε are means over polarisations. The film is free-standing and has that mean ε, and the sunlight is AM1.5G. The sphere is far smaller than the wavelength, and a value for a range is a mean over photon energy.", "These are the figures of the magnetic order that is given, and can change much with that order. The plasma energy and colour can be far off if the moments are false.", "The lowest plasmon is taken as the first energy at which ε₁ rises through zero with an ε₂ under 2, or under 5 if that zero is sharp. The strongest peak of energy loss can lie far higher.", "The remaining notes are on the crystal's structure and ground state.", "Without a U, r²SCAN can turn an insulating oxide or halide with moments into a metal.", "r²SCAN can give a metal moments that are too large, or that the real one lacks, and can choose the wrong order."], "caution": "The crystal's structure or ground state is in some doubt; see the notes after the results.", "structure": {"cell": {"a": 7.874}, "sites": [["Sr", "8c", 0.25, 0.25, 0.25], ["Mg", "2a", 0, 0, 0], ["Rh", "6b", 0, 0.5, 0.5], ["O", "12d", 0.25, 0, 0.5], ["O", "12e", 0.257, 0, 0]], "relaxed_in": "r²SCAN", "starting_structure": "a calculated one from the Alexandria database"}, "values": {"unscreened_plasma_energy_of_free_electrons_eV": 2.49, "lowest_plasmon_eV": 1.14, "interband_onset_eV": null, "width_of_clear_window_above_plasmon_eV": 0.0, "reflectance_percent": {"450 nm": 23, "550 nm": 33, "633 nm": 31, "650 nm": 33}, "permittivity_at_633_nm": {"ε1": 1.0, "ε2": 6.2}, "interband_ε2": {"0.5 eV": 40, "0.75 eV": 20, "1 eV": 4.3, "1.25 eV": 6.5, "1.5 eV": 7.8, "2 eV": 6.2, "3 eV": 3.1, "5 eV": 4.4}, "colour_CIELAB": {"L*": 63, "a*": -4, "b*": 13, "C*": 14}, "sunlight_absorbed_by_an_opaque_piece_percent": 62, "daylight_through_a_10_nm_film_percent": 57, "absorption_of_a_small_sphere_in_water_um2_per_um3": {"400 to 700 nm": 30, "700 to 1350 nm": 15}, "mean_interband_ε2_from_800_to_2500_nm": 15}, "ground_state": {"method": "r²SCAN", "program": "dft", "energy_above_hull_meV_per_atom": 37, "magnetic_order": "ferromagnetic"}, "notes_on_the_results": {"notes": ["The mean ε₁ first rises through zero at 0.40 eV, but with an ε₂ of 22 that is too damped to count as a plasmon. The lowest zero that is sharp, or has little loss, is the plasmon at 1.14 eV.", "Up to 8 eV, the mean ε₂ of the transitions between bands has local peaks of 49 at 0.6 eV, 8.5 at 1.4 eV, 2.6 at 3.9 eV and 4.5 at 5.1 eV. It is already over 1 at 0.3 eV, the lowest energy that is looked at, so no onset is given. It is over 1 at the plasmon, so no clear window, in which it would stay under 1, opens there.", "Between 0.5 and 5 eV, a small sphere of it in water absorbs with its most prominent peak at 3.00 eV, where its cross-section for each volume is 37 μm² per μm³ and ε is 0.65 + 3.1i. The sphere's plasmon needs ε₁ near −3.5 and a small ε₂.", "The remaining notes are on the crystal's structure and ground state.", "The ground state leaves out spin–orbit coupling, which is strong on Rh, and can change or remove the moments, and with them the order and any gap."]}, "run_times": {"this_property": ["r²SCAN single point with independent-particle optics (20 atoms, 8×8×8 k-mesh, 204 bands, k·p interpolation between the k-points, spin-polarised): 55 s on 16 vCPUs (AMD EPYC)."]}}